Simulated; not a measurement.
{"material": "amorphous SiO₂/largely crystalline HfO₂ with an oxide layer of 50% La and 50% Lu, at 10.9×10¹⁴ cations/cm²", "family": "thinner and thicker dipole layers between amorphous silica and largely crystalline hafnia", "design": {"dopant": "La", "codopant": "Lu", "share": 50, "cations": 12}, "added_cations_1e14_per_cm2": {"La": 5.44, "Lu": 5.44}, "method": "Learned potentials made this structure. NEP89 quenched the two films, and PET-MAD relaxed them, and then, with every mass set to 25 u, melted the middle of the stack at 5000 K, held it at 3200 K for 4.5 ps, cooled it to 1400 K in 9 ps and then to 100 K, and relaxed it. r²SCAN at 500 eV (PAW, Γ point, dipole correction) then relaxed it for up to 12 steps, towards 0.12 eV/Å. Atoms tagged 0 stayed where the potentials put them, and those tagged 2 moved as one body. The undoped stacks' and crystalline oxides' values were calculated beforehand in the DFT code, with the same PAW files. A threshold shift is the vacuum step of a blank, which is the same stack with a layer of HfO₂, less this stack's. The blank's layer has as many cations as this one. What HSE06 adds to the blank is taken from a blank with eight. No cell was tested for whether bonds still join the silica to the hafnia.", "check_against_measurements": "At this dose the method failed its check. With La, Al and Y, mean shifts from the blank were 0.37 V off, where predicting no shift gives 0.29, though the three came out in the measured order. From the stack with no layer, which wasn't the check's zero, they were 0.20 V off. The measured values were interpolated or scaled from other doses, and the other elements and quantities are unchecked at this one. Measured with La alone, in other stacks: −55 mV for each 10¹⁴/cm² (Suarez-Segovia et al., IEEE Electron Device Letters), and −0.35 V from a cap of unknown dose (Sato et al., VLSI Symposium 2008). No measured shift was compared for Lu.", "limits": "There is no silicon channel, gate metal or fixed charge, and the layer was put at the interface by hand. The potentials have no explicit long-range electrostatics. PET-MAD's energies favour large dipoles more than r²SCAN's do, so it probably exaggerates differences between layers. The slab's free faces can set its gap. The melt's height is fixed by an assumed volume for each oxide, which the added thickness mostly repeats.", "note": "This is one small glass. Its step scatters from glass to glass by 0.6 to 1.2 V, depending on the layer, so only the mean of many is a prediction. A state's shares are as the DFT code divides it among the atoms, and another division would give other shares.", "zero_of_the_shifts": "The blank only adds HfO₂ to HfO₂, which should shift nothing, yet its vacuum step lies 0.41 ± 0.05 V from that of the stack with no layer, for an unknown cause. So the zero of these shifts is unsure by about that much, and those from the blank were mostly more negative than the measured ones.", "threshold_shift_of_all_cells_V": {"mean": -0.626, "standard_error": 0.07, "cells": 127, "mean_from_the_stack_with_no_layer": -0.213}, "r2SCAN": {"vacuum_step_hafnia_less_silica_eV": -0.762, "slab_gap_eV": 3.903, "highest_filled_state_shares": {"O": 0.81, "Si": 0.0, "Hf": 0.01, "Lu": 0.15, "La": 0.03}, "lowest_empty_state_shares": {"O": 0.38, "Si": 0.0, "Hf": 0.62, "Lu": 0.0, "La": 0.0}, "threshold_shift_V": -1.116, "largest_force_left_eV_per_angstrom": 0.1, "dopants": {"La": {"effective_coordination_number": 5.62, "oxygen_bond_angstrom": 2.439, "share_of_its_oxygens_on_Si": 0.31, "share_of_its_oxygens_on_Hf": 0.53}, "Lu": {"effective_coordination_number": 5.48, "oxygen_bond_angstrom": 2.214, "share_of_its_oxygens_on_Si": 0.43, "share_of_its_oxygens_on_Hf": 0.35}}, "Si_O_Si_bridges": 42, "oxygens_on_one_Si": 12, "O_O_bonds": 0}, "structure_from_the_learned_potentials": {"cell_angstrom": [10.5, 10.5, 30.0], "elements": "O O O O O O Si O O O O Si O Si O O O O O O Si Si O O O Si O O Si Si O O Si O O O Si Si O O O Si O Si O Si O O O O O Si Si Si O O Si Si O Si O Si O Si O O O Si O O O Si O O O Hf O O O Hf Hf Hf O O O Hf Hf O O O O O O O O O O O Hf O O Hf O Hf O Hf O O Hf Hf O O Hf O O Hf Hf Hf O O O O O Hf Hf Hf O O O O O O Hf O O O Hf Hf O O Hf Hf O O Lu Lu La Lu O O Lu O La Lu O La O O O O O O O O O La O La Lu La O O O O", "tags": "100011010110110101000100011010111101001101001011100110001101101100100010121122221211212212122221111112212112212121122112222121111212211211122212111111111111111111111111111111", "positions_angstrom": [[10.246, 7.88, 14.628], [0.661, 9.747, 7.98], [6.392, 0.08, 5.715], [7.056, 6.276, 7.605], [8.385, 7.636, 12.744], [6.546, 4.449, 9.463], [3.548, 4.322, 8.227], [1.952, 8.944, 10.334], [1.014, 5.761, 5.357], [10.165, 7.847, 10.004], [3.894, 6.67, 11.891], [2.032, 4.522, 5.656], [6.882, 5.673, 11.81], [6.489, 9.472, 9.801], [0.21, 8.219, 5.862], [8.688, 2.189, 9.29], [8.786, 9.761, 6.705], [3.592, 5.355, 9.48], [6.623, 9.384, 8.129], [3.448, 2.837, 8.874], [7.683, 5.137, 8.536], [6.986, 7.336, 11.983], [4.848, 4.446, 7.257], [6.923, 8.059, 5.78], [3.56, 4.6, 5.004], [10.158, 6.371, 9.324], [4.841, 4.153, 11.501], [0.083, 6.417, 7.768], [1.614, 10.142, 9.229], [8.781, 2.547, 7.729], [7.382, 0.254, 10.363], [2.366, 4.618, 11.816], [0.657, 8.318, 11.187], [4.309, 0.665, 13.895], [0.452, 0.403, 5.602], [10.457, 4.751, 12.892], [10.4, 6.648, 6.158], [6.131, 1.59, 6.282], [0.582, 5.376, 10.204], [8.565, 6.019, 14.837], [1.228, 3.154, 5.207], [0.903, 5.414, 11.809], [7.602, 1.926, 6.842], [0.953, 1.858, 6.168], [9.321, 1.439, 11.736], [5.069, 4.354, 5.651], [8.678, 5.83, 9.572], [7.03, 8.085, 10.519], [7.153, 2.848, 11.372], [2.431, 1.623, 6.777], [10.278, 2.245, 7.222], [0.299, 0.705, 11.654], [8.071, 1.671, 10.685], [3.51, 1.493, 7.97], [5.62, 2.829, 5.33], [5.017, 1.381, 7.436], [8.661, 7.578, 14.371], [6.435, 4.292, 11.08], [8.871, 6.285, 5.672], [3.696, 5.311, 11.105], [0.813, 0.753, 10.107], [7.275, 6.494, 6.013], [2.379, 6.314, 14.871], [4.806, 3.62, 16.339], [2.263, 4.556, 7.268], [8.531, 4.134, 7.597], [5.035, 9.709, 10.446], [10.399, 9.663, 6.534], [6.222, 5.468, 5.258], [3.064, 0.186, 8.779], [1.091, 7.052, 12.084], [7.186, 9.444, 6.594], [8.875, 9.417, 19.948], [4.207, 10.121, 24.984], [4.293, 6.475, 21.302], [7.814, 5.58, 19.329], [9.444, 2.474, 22.982], [7.704, 7.681, 24.938], [7.709, 10.124, 24.986], [5.955, 3.722, 24.566], [5.755, 2.536, 20.877], [7.706, 1.063, 23.461], [7.68, 1.618, 21.228], [9.623, 6.665, 19.282], [4.205, 2.428, 24.933], [2.505, 7.795, 20.778], [4.21, 6.308, 23.46], [9.456, 10.444, 23.172], [2.784, 8.826, 19.012], [4.204, 4.871, 24.992], [5.825, 6.737, 19.21], [2.45, 2.468, 22.981], [0.71, 4.868, 24.996], [9.452, 7.722, 22.981], [5.958, 10.445, 23.169], [3.978, 3.706, 20.688], [7.957, 2.727, 14.281], [7.703, 6.811, 21.207], [2.326, 2.472, 20.714], [0.57, 8.789, 17.142], [7.523, 5.732, 17.439], [5.959, 8.973, 24.558], [5.952, 2.471, 22.978], [4.444, 5.219, 19.49], [7.705, 4.873, 24.996], [9.622, 2.553, 20.839], [2.673, 1.053, 19.277], [0.7, 2.426, 24.937], [9.454, 3.723, 24.571], [5.831, 7.869, 20.905], [5.958, 5.192, 23.176], [4.188, 1.258, 21.349], [7.706, 6.311, 23.466], [0.671, 1.264, 21.277], [0.861, 8.956, 20.84], [2.46, 8.97, 24.559], [0.71, 6.305, 23.464], [4.262, 10.333, 19.419], [1.674, 3.415, 18.917], [2.466, 7.717, 22.974], [7.699, 2.43, 24.939], [4.214, 7.679, 24.932], [9.458, 5.196, 23.184], [7.67, 0.373, 19.218], [4.206, 1.059, 23.459], [0.488, 9.684, 15.397], [2.354, 9.339, 14.856], [6.248, 9.329, 19.594], [0.773, 6.465, 21.286], [0.715, 7.676, 24.93], [4.166, 9.035, 21.084], [2.458, 5.19, 23.174], [9.457, 8.974, 24.564], [1.528, 3.506, 14.666], [0.948, 5.404, 17.269], [0.708, 10.117, 24.989], [9.663, 7.872, 20.882], [0.672, 5.149, 19.475], [0.749, 3.819, 21.119], [2.454, 10.442, 23.17], [0.705, 1.058, 23.463], [2.456, 3.722, 24.566], [4.831, 4.424, 14.87], [5.959, 7.72, 22.974], [10.053, 2.603, 13.952], [4.34, 6.396, 14.232], [7.372, 0.772, 15.185], [3.45, 0.351, 15.919], [9.214, 4.16, 19.619], [0.164, 9.604, 12.047], [0.383, 5.551, 15.064], [6.24, 2.896, 16.481], [4.004, 9.274, 12.351], [7.853, 4.268, 15.823], [1.232, 1.499, 12.675], [3.272, 2.787, 13.525], [4.619, 9.987, 17.416], [7.646, 10.439, 17.324], [6.352, 4.277, 20.0], [5.796, 7.896, 12.961], [9.863, 3.627, 15.932], [4.711, 7.42, 15.986], [9.396, 1.478, 19.146], [9.662, 0.58, 14.731], [1.376, 0.858, 16.523], [6.467, 8.174, 17.153], [5.817, 1.372, 19.279], [0.672, 10.324, 18.897], [1.369, 3.064, 16.814], [2.505, 7.314, 17.022], [2.572, 6.182, 19.37], [7.718, 8.63, 15.162], [3.573, 2.547, 16.145], [4.388, 4.611, 17.577]]}, "structure_after_r2SCAN": {"cell_angstrom": [10.5, 10.5, 30.0], "elements": "O O O O O O Si O O O O Si O Si O O O O O O Si Si O O O Si O O Si Si O O Si O O O Si Si O O O Si O Si O Si O O O O O Si Si Si O O Si Si O Si O Si O Si O O O Si O O O Si O O O Hf O O O Hf Hf Hf O O O Hf Hf O O O O O O O O O O O Hf O O Hf O Hf O Hf O O Hf Hf O O Hf O O Hf Hf Hf O O O O O Hf Hf Hf O O O O O O Hf O O O Hf Hf O O Hf Hf O O Lu Lu La Lu O O Lu O La Lu O La O O O O O O O O O La O La Lu La O O O O", "tags": "100011010110110101000100011010111101001101001011100110001101101100100010121122221211212212122221111112212112212121122112222121111212211211122212111111111111111111111111111111", "positions_angstrom": [[10.526, 7.767, 14.376], [0.661, 9.747, 7.98], [6.392, 0.08, 5.715], [7.056, 6.276, 7.605], [8.606, 7.497, 12.505], [6.567, 4.39, 9.43], [3.548, 4.322, 8.227], [2.005, 8.865, 10.253], [1.014, 5.761, 5.357], [10.207, 7.792, 9.991], [4.05, 6.613, 11.821], [2.032, 4.522, 5.656], [6.963, 5.584, 11.766], [6.539, 9.446, 9.792], [0.21, 8.219, 5.862], [8.725, 2.152, 9.276], [8.786, 9.761, 6.705], [3.652, 5.385, 9.433], [6.623, 9.384, 8.129], [3.448, 2.837, 8.874], [7.683, 5.137, 8.536], [7.132, 7.252, 11.868], [4.848, 4.446, 7.257], [6.923, 8.059, 5.78], [3.56, 4.6, 5.004], [10.172, 6.322, 9.316], [4.91, 4.08, 11.437], [0.083, 6.417, 7.768], [1.645, 10.088, 9.205], [8.781, 2.547, 7.729], [7.514, 0.16, 10.379], [2.471, 4.545, 11.694], [0.744, 8.233, 11.137], [4.746, 0.604, 13.789], [0.452, 0.403, 5.602], [10.6, 4.626, 12.789], [10.4, 6.648, 6.158], [6.131, 1.59, 6.282], [0.605, 5.271, 10.114], [8.83, 5.919, 14.631], [1.228, 3.154, 5.207], [1.008, 5.313, 11.696], [7.602, 1.926, 6.842], [0.953, 1.858, 6.168], [9.444, 1.38, 11.701], [5.069, 4.354, 5.651], [8.682, 5.81, 9.576], [7.063, 8.012, 10.418], [7.217, 2.765, 11.334], [2.431, 1.623, 6.777], [10.278, 2.245, 7.222], [0.406, 0.612, 11.612], [8.168, 1.597, 10.676], [3.51, 1.493, 7.97], [5.62, 2.829, 5.33], [5.017, 1.381, 7.436], [8.945, 7.454, 14.123], [6.511, 4.206, 11.041], [8.871, 6.285, 5.672], [3.792, 5.271, 11.044], [0.836, 0.694, 10.058], [7.275, 6.494, 6.013], [2.68, 6.214, 14.668], [5.115, 3.457, 16.113], [2.263, 4.556, 7.268], [8.531, 4.134, 7.597], [5.105, 9.751, 10.413], [10.399, 9.663, 6.534], [6.222, 5.468, 5.258], [3.064, 0.186, 8.779], [1.22, 6.94, 11.966], [7.186, 9.444, 6.594], [9.357, 9.215, 19.641], [4.692, 9.9, 24.683], [4.77, 6.265, 21.026], [8.276, 5.387, 19.078], [9.928, 2.254, 22.681], [8.188, 7.46, 24.637], [8.194, 9.903, 24.686], [6.439, 3.501, 24.265], [6.235, 2.33, 20.578], [8.191, 0.843, 23.16], [8.166, 1.403, 20.933], [10.089, 6.468, 19.006], [4.689, 2.207, 24.632], [2.976, 7.598, 20.5], [4.694, 6.088, 23.159], [9.941, 10.224, 22.872], [3.258, 8.635, 18.738], [4.688, 4.651, 24.691], [6.268, 6.55, 18.941], [2.934, 2.247, 22.68], [1.194, 4.647, 24.695], [9.936, 7.501, 22.68], [6.443, 10.224, 22.868], [4.454, 3.481, 20.403], [8.225, 2.592, 14.074], [8.173, 6.611, 20.918], [2.801, 2.258, 20.419], [1.062, 8.621, 16.8], [7.939, 5.576, 17.21], [6.444, 8.752, 24.258], [6.437, 2.251, 22.677], [4.904, 5.021, 19.243], [8.189, 4.652, 24.695], [10.104, 2.334, 20.546], [3.155, 0.858, 18.957], [1.184, 2.205, 24.636], [9.938, 3.502, 24.27], [6.297, 7.676, 20.62], [6.443, 4.972, 22.875], [4.676, 1.034, 21.043], [8.191, 6.091, 23.165], [1.154, 1.042, 20.97], [1.332, 8.741, 20.55], [2.945, 8.749, 24.258], [1.195, 6.085, 23.163], [4.74, 10.148, 19.142], [2.12, 3.21, 18.666], [2.95, 7.496, 22.673], [8.184, 2.209, 24.638], [4.698, 7.458, 24.631], [9.942, 4.975, 22.883], [8.148, 0.181, 18.928], [4.691, 0.838, 23.158], [0.832, 9.571, 15.085], [2.68, 9.366, 14.382], [6.726, 9.144, 19.324], [1.232, 6.259, 21.01], [1.199, 7.456, 24.63], [4.638, 8.831, 20.803], [2.942, 4.969, 22.873], [9.942, 8.754, 24.263], [1.824, 3.43, 14.486], [1.338, 5.202, 17.072], [1.192, 9.896, 24.688], [10.129, 7.678, 20.592], [1.117, 4.949, 19.242], [1.226, 3.602, 20.868], [2.939, 10.221, 22.869], [1.19, 0.837, 23.162], [2.94, 3.501, 24.265], [5.141, 4.236, 14.638], [6.444, 7.5, 22.673], [10.319, 2.494, 13.814], [4.659, 6.221, 14.033], [7.608, 0.625, 14.952], [3.792, 0.216, 15.723], [9.666, 3.966, 19.388], [0.272, 9.516, 12.014], [0.68, 5.451, 14.92], [6.544, 2.739, 16.287], [4.147, 9.206, 12.367], [8.126, 4.134, 15.585], [1.436, 1.38, 12.556], [3.53, 2.667, 13.344], [5.073, 9.84, 17.121], [8.086, 10.238, 17.053], [6.81, 4.081, 19.719], [6.005, 7.811, 12.896], [10.141, 3.519, 15.753], [5.068, 7.235, 15.778], [9.878, 1.292, 18.831], [9.943, 0.437, 14.519], [1.696, 0.703, 16.252], [6.872, 7.995, 16.902], [6.3, 1.181, 18.986], [1.141, 10.119, 18.612], [1.667, 2.892, 16.598], [2.93, 7.081, 16.849], [3.027, 5.977, 19.13], [8.003, 8.516, 14.889], [3.87, 2.398, 15.947], [4.742, 4.491, 17.319]]}, "run_times": ["melt and quench of 2 cells with the learned potential PET-MAD, 64 runs (174 atoms): 2,757 to 5,370 s each on 4 vCPUs (AMD EPYC, Intel Xeon).", "r²SCAN relaxation, 128 runs (174 atoms): 119 to 1,285 s each on 16 vCPUs (AMD EPYC, Intel Xeon).", "HSE06 single point, 3 runs (174 atoms): 583 to 1,109 s each on 16 vCPUs (AMD EPYC, Intel Xeon)."]}